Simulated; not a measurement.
{"formula": "AlC3NH8Cl2", "space_group": "P-1", "property": "effective masses", "method": {"name": "r²SCAN+rVV10 without spin–orbit coupling or phonons, as the bare bands' conductivity masses, averaged over each edge's carriers at 300 K", "program": "The DFT code and BoltzTraP2 26.3.1"}, "notes": ["A carrier's mass is the harmonic mean over directions.", "The distance to the next band is the least at one k-point, among the states within 0.1 eV of the edge.", "Coordinates of k are in the reciprocal axes of the conventional cell.", "The remaining notes are on the crystal's structure and ground state.", "In a crystal of molecules, the gap in r²SCAN+rVV10 was typically 35 to 45% narrower than by G₀W₀ in our tests."], "caution": "Some of these results are doubtful; see the notes after them.", "structure": {"cell": {"a": 6.694, "b": 7.254, "c": 8.063, "alpha": 91.13, "beta": 112.58, "gamma": 110.58}, "sites": [["N", "2i", 0.1292, 0.143, 0.1555], ["H", "2i", 0.1501, 0.9028, 0.7635], ["H", "2i", 0.0615, 0.3461, 0.2993], ["H", "2i", 0.1266, 0.1569, 0.42], ["H", "2i", 0.2758, 0.629, 0.5711], ["H", "2i", 0.3851, 0.4351, 0.2052], ["H", "2i", 0.4403, 0.2464, 0.114], ["H", "2i", 0.4625, 0.8754, 0.5836], ["H", "2i", 0.4944, 0.6705, 0.4897], ["Al", "2i", 0.066, 0.863, 0.0967], ["C", "2i", 0.0369, 0.1884, 0.2859], ["C", "2i", 0.3806, 0.2834, 0.2137], ["C", "2i", 0.4559, 0.7239, 0.5966], ["Cl", "2i", 0.1198, 0.3152, 0.7639], ["Cl", "2i", 0.3631, 0.8033, 0.1214]], "relaxed_in": "r²SCAN+rVV10", "starting_structure": "a calculated one from the Materials Project"}, "values": {"electron_mass_mₑ": 1.1, "electron_masses_by_direction_mₑ": {"at 26° from [110]": 0.75, "at 12° from [1−10]": 0.85, "at 2° from c": 3.8}, "electron_density_of_states_mass_mₑ": 1.8, "effective_density_of_conduction_states_at_300_K_per_cm3": 6.3e+19, "conduction_bottom_at": "near k = (0.06, 0.01, −0.19)", "distance_to_the_next_conduction_band_eV": 0.54, "hole_mass_mₑ": 4.2, "hole_masses_by_direction_mₑ": {"at 16° from [011]": 2.4, "at 10° from [01−1]": 4.2, "at 4° from the normal to the bc plane": 18}, "hole_density_of_states_mass_mₑ": 5.9, "effective_density_of_valence_states_at_300_K_per_cm3": 3.6e+20, "valence_top_at": "near k = (−0.25, 0.54, 0.42)", "distance_to_the_next_valence_band_eV": 0.1}, "ground_state": {"method": "r²SCAN+rVV10", "program": "dft", "energy_above_hull_meV_per_atom": 99, "magnetic_order": "none"}, "notes_on_the_results": {"notes": ["The conduction band comes within 0.02 eV of its bottom at Γ too."], "on_the_method": {"known_error": "We have no test on crystals of molecules or on bands as narrow as its holes', whose masses depend strongly on the functional, and whose real carriers often hop as small polarons."}}, "run_times": {"this_property": ["r²SCAN+rVV10 single point with band energies, 6 runs (30 atoms, 36 k-points): from 6 s (bands at 2 k-points) to 19 s (bands at 320 k-points) on 16 vCPUs, summing to 78 s.", "BoltzTraP2, band interpolation and Boltzmann transport (30 atoms, 4 bands, 602 irreducible k-points): 12 s on 4 vCPUs (AMD EPYC).", "Together these used 22 vCPU-minutes."]}}